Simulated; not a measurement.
{"formula": "LiSrYS3", "space_group": "C2/m", "property": "Bader charges", "method": {"name": "r²SCAN, with Bader's analysis of the density", "program": "our DFT code", "known_error": "In our tests on over 100 crystals, our DFT code's and VASP's mean charges of an element differed by 0.01 e in the median, and by about 0.3 e at most, in perchlorates, where our DFT code's match a calculation with all the electrons."}, "notes": ["Sites are numbered by element in the order of the structure's list, and are given only where an element's atoms differ by 0.05 e or more.", "A Bader charge is not an oxidation state: in a salt it's usually smaller, and in an alloy it also counts how the atoms share the space.", "Our own script averages the atoms' charges, and gives any maximum of the density on a bond between two like atoms of a non-metal or metalloid to those atoms.", "The remaining notes are on the crystal's structure and ground state.", "The gap in r²SCAN is typically 20 to 30% too narrow, by our tests."], "structure": {"cell": {"a": 16.955, "b": 3.966, "c": 8.319, "beta": 104.23}, "sites": [["Li", "4i", 0.0014, 0, 0.7009], ["Sr", "4i", 0.3661, 0, 0.9349], ["Y", "4i", 0.3346, 0, 0.4122], ["S", "2a", 0, 0, 0], ["S", "2d", 0, 0.5, 0.5], ["S", "4i", 0.1676, 0, 0.3593], ["S", "4i", 0.1747, 0, 0.8141]], "relaxed_in": "r²SCAN", "starting_structure": "a calculated one, made by putting other elements into a structure from the Materials Project or the Crystallography Open Database and relaxing it with the learned potential PET-OMat"}, "values": {"mean_charges_e": {"Li": 0.9, "Sr": 1.54, "Y": 2.03, "S": -1.49}, "charges_of_unlike_sites_e": {"S1": -1.55, "S2": -1.56, "S3": -1.45, "S4": -1.46}, "mean_basin_volumes_Å3": {"Li": 3.9, "Sr": 18.8, "Y": 14.2, "S": 32.9}}, "ground_state": {"method": "r²SCAN", "program": "our DFT code", "energy_above_hull_meV_per_atom": 1, "magnetic_order": "none"}, "run_times": {"this_property": ["Our DFT code, r²SCAN single point with Bader charges (12 atoms, 160 k-points): 29 s on 4 vCPUs (Intel Xeon)."]}}